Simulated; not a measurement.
{"title": "AsH* → As* + H*, bridging neighbouring atoms of two dimers in one row (Si and Si) on Si₀.₅Ge₀.₅(001)-2×1, strained to the lattice of Si (−2.0%)", "sort": "decomposition of an adsorbed fragment", "process": "epitaxy on Si₀.₅Ge₀.₅ from the vapour, or its doping, pretreatment or contamination", "equation": "AsH* → As* + H*", "surface": "Si₀.₅Ge₀.₅(001)-2×1, strained to the lattice of Si (−2.0%): rows of dimers, eight to a cell. It is clean but for the reacting site. The site is neighbouring atoms of two dimers in one row (Si and Si), which the group bridges. In the equation, * marks a group on the surface.", "series": [{"series": "decomposition of an adsorbed fragment, as the reaction changes (crystal: Si₀.₅Ge₀.₅; face: (001)-2×1; cover of the other sites: none; strain: that of growth on Si; bridging neighbouring atoms of two dimers in one row (Si and Si))", "what_changes": "the reaction", "here": "AsH* → As* + H*"}, {"series": "decomposition of an adsorbed fragment, as the crystal changes (reaction: AsH* → As* + H*; face: (001)-2×1; cover of the other sites: none; strain: that of growth on Si; bridging neighbouring atoms of two dimers in one row (Si and Si))", "what_changes": "the crystal", "here": "Si₀.₅Ge₀.₅"}, {"series": "decomposition of an adsorbed fragment, as the site changes (reaction: AsH* → As* + H*; crystal: Si₀.₅Ge₀.₅; face: (001)-2×1; cover of the other sites: none; strain: that of growth on Si)", "what_changes": "the site", "here": "bridging neighbouring atoms of two dimers in one row (Si and Si)"}], "method": {"slab": "The slab has 7 atomic layers, and was built, before its strain, at the weighted mean of the r²SCAN+rVV10 lattice constants of Si and Ge. Its atoms are in one fixed random arrangement, apart from the site's, and other arrangements would give other values. Its lowest two layers are held, as is the underside's ending of H. The top's reconstruction and cover were chosen, and weren't tested against others. For this record DFT relaxed all but the 64 held atoms of the slab's 146 (Ge₅₆Si₅₆AsH₃₃), in a periodic cell of 15.37 by 15.37 Å at 90° (2.36 nm²) that is 22.5 Å high.", "dft": "Plane-wave PAW DFT in our DFT code, with a cutoff of 510 eV (around which the plane waves fade out), the single k-point (0.25, 0.25), Gaussian smearing of 0.02 eV and a dipole correction. Structures were converged on r²SCAN+rVV10's own forces, to 0.03 eV/Å unless a doubt says otherwise, by our optimiser, in which a learned potential only chooses the next point. Each energy is then a single point with a search for lower electronic states, magnetic ones included. The values in HSE06-D3(BJ), rev-vdW-DF2 and RPBE are such single points on r²SCAN+rVV10's structures, and not those methods' own minima or saddles. RPBE has no dispersion term, so can put a state that dispersion binds, as it does a large adsorbed molecule, far too high.", "search": "Paths were searched with the potential PET-MAD (PET-MAD-S 1.6, learned from r²SCAN without spin), with D3(BJ) added. From 4 choices of reacting atoms it relaxed 95 poses with the bonds half made, tried to climb from 5 of them to saddles, and drove the bonds from 10 other starts, and found 10 paths, repeats included. The choices were of these sorts: the group's H moves to a surface Ge atom that is bonded to its site; the group's H moves to a surface Ge atom that is three or more bonds from its site; the group's H moves to a surface Si atom that is three or more bonds from its site. 2 of the lowest paths were then tried in DFT. The record gives one that runs downhill from the gas if there is one, and otherwise the lowest, preferring those without side reactions. Each saddle has a negative curvature in DFT, and was followed down on both sides. A lower path, or another reaction altogether, may exist.", "zero_point_terms": "They are harmonic, from the vibrations of 9 atoms at and around the reacting bonds, with all the others held. Each is for r²SCAN+rVV10's own states, and needn't suit a method whose value is between others.", "warnings": "The optimiser's points go through the program's interface for dynamics, which can warn of a trajectory's energy whenever the search jumps to an unrelated structure. A real change of electronic state at a given structure shows against its single point, and is then listed as a doubt."}, "known_errors": ["This sort of step missed our check against measurements. Against a barrier that we estimated from the measured lifetime of SiH₃ on Si(001) and an assumed prefactor, with zero-point terms added and the lowest of our mechanisms, r²SCAN+rVV10 was 0.34 eV too low (36% of its size). On the same structures the error was 0.34 eV (37%) in HSE06-D3(BJ), 0.53 eV (56%) in rev-vdW-DF2, 0.40 eV (43%) in RPBE.", "In 94 random steps of this kind, a second search with two to four times the tries found a path more than 0.1 eV lower, or one with no barrier, in 6, where barriers averaged 1.0 eV. Six slower ones hadn't ended, and neither search can find a mechanism that wasn't among its routes.", "On our structures, mostly of non-metals, VASP's single points repeated 133 of r²SCAN+rVV10's barriers to 0.008 eV on average (1% of their mean size), and 159 reaction energies to 0.012 eV (1%). A finer k-mesh moved such values by under 0.01 eV on average (under 1%), and by 0.17 eV at most.", "Energies are electronic ones, extrapolated to no smearing, with no zero-point, thermal or entropy terms and no spin–orbit coupling. They hold for this slab and coverage, and the slab's size wasn't varied for this case."], "doubts": ["Some of these results are doubtful; see the notes after them."], "reacting_bonds": {"site_and_mechanism": "the group's H moves to a surface Ge atom that is three or more bonds from its site", "bonds_to_form": ["H146–Ge14"], "bonds_to_break": ["As145–H146"]}, "outcome": "One saddle was found on the path.", "values": [{"quantity": "barrier", "definition": "The energy of the saddle less that of the surface before the step. The path itself starts 0.50 eV above the latter, and no barrier between those two was calculated.", "eV": null}, {"quantity": "reverse barrier", "definition": "The energy of the saddle less that of the path's end.", "eV": null}, {"quantity": "reaction energy", "definition": "The energy of the path's end less that of the surface before the step. It's negative where the step releases energy. The product is the minimum in which this path ends, and may not be the lowest.", "eV": {"r²SCAN+rVV10": -0.06, "HSE06-D3(BJ)": 0.03, "rev-vdW-DF2": 0.07, "RPBE": 0.18}, "agreement": "The slab's 3 methods with dispersion disagree on the sign, and span 0.13 eV. RPBE, without dispersion, has the opposite sign to r²SCAN+rVV10.", "zero_point_term_to_add_eV": {"r²SCAN+rVV10": 0.0}}, {"quantity": "reaction energy to the lowest product found", "definition": "The same equation's energy, to the lowest product of a separate search over sites and conformers, which a learned potential proposed and DFT relaxed. No path to that product was calculated. This case's series take this value. Its route or site, before it relaxed: the group's H moves to a surface Si atom that is three or more bonds from its site. In it Si10 is bonded to H146, Si26, Si9 and Ge22; As145 is bonded to Si27, Si11 and Si15; H146 is bonded to Si10.", "eV": {"r²SCAN+rVV10": -0.42, "HSE06-D3(BJ)": -0.29, "rev-vdW-DF2": -0.34, "RPBE": -0.24}, "agreement": "The slab's 3 methods with dispersion agree on the sign, and span 0.13 eV, or 31% of r²SCAN+rVV10's value. RPBE, without dispersion, has the same sign as r²SCAN+rVV10."}], "notes": ["Some of this surface's bare mixed dimers have Si up, as a row's tilts were started alternating. ", "No rate is given, since the barrier or the vibrations that were calculated don't support one.", "HSE06-D3(BJ)'s values are less sure, since the program warned of the surface before the step, the saddle and the path's end (dispersion reference change)."], "states": {"about": "All of these are r²SCAN+rVV10's, unless a key names another method. An atom's number is its place in the cell, and a bonded neighbour is any atom within about 1.3 times the sum of the covalent radii, which at a saddle can be a mere contact. Energies count from the surface before the step, with any arriving gas far away. An imaginary wavenumber is from DFT's curvature along a direction that the optimiser's model gave, so its size is a lower limit. Stiff vibrations are the harmonic ones above 1300 cm⁻¹, of the atoms around the reacting bonds alone. Bader's charges are left out where their basins were doubtful, and on a slab with covalent bonds between like atoms, where their signs can mislead. Löwdin's are on another scale, and are too positive by the electrons that their orbitals miss, as their mean shows. A slab's gap and edges are those of the whole thin slab at its k-points, surface states and underside included, so they aren't the material's own. Those points omit Γ, so they can overstate even the slab's gap, and serve only to compare states. The dipole is the whole cell's, and is positive where its positive end is on top.", "in_order": [{"state": "the surface before the step", "is": "a minimum", "energy_eV": 0.0, "lengths_Å": {"H146–Ge14": 6.17, "As145–H146": 1.52}, "stiff_vibrations_per_cm": [2137], "bonded_neighbours_Å": {"Ge14": "Si13 2.44, Si30 2.44, Si26 2.46", "As145": "H146 1.52, Si11 2.45, Si15 2.49", "H146": "As145 1.52"}, "loewdin_charges_e": {"Ge14": -0.16, "As145": -0.02, "H146": 0.03, "mean of all atoms": 0.03}, "gap_eV": {"r²SCAN+rVV10": 0.76, "HSE06-D3(BJ)": 1.14}, "band_edges_from_the_vacuum_eV": {"r²SCAN+rVV10": {"highest_filled": -5.17, "lowest_empty": -4.41}, "HSE06-D3(BJ)": {"highest_filled": -5.32, "lowest_empty": -4.18}}, "dipole_e_Å": -0.16}, {"state": "the path's start", "is": "a minimum", "energy_eV": 0.5, "lengths_Å": {"H146–Ge14": 3.52, "As145–H146": 1.53}, "other_bonds_since_the_reactants": "Si27–As145 formed"}, {"state": "the saddle", "is": "a saddle", "energy_eV": 1.35, "lengths_Å": {"H146–Ge14": 1.89, "As145–H146": 2.03}, "angles_deg": {"As145–H146–Ge14": 164}, "imaginary_wavenumber_per_cm": 881, "bonded_neighbours_Å": {"Ge14": "H146 1.89, Si26 2.40, Si30 2.41, Si13 2.57", "As145": "Si15 2.37, Si27 2.45, Si11 2.72", "H146": "Ge14 1.89"}, "loewdin_charges_e": {"Ge14": -0.1, "As145": 0.03, "H146": 0.01, "mean of all atoms": 0.03}, "gap_eV": {"r²SCAN+rVV10": 0.51, "HSE06-D3(BJ)": 0.86}, "dipole_e_Å": -0.24, "other_bonds_since_the_reactants": "Si27–As145 formed"}, {"state": "the path's end", "is": "a minimum", "energy_eV": -0.06, "lengths_Å": {"H146–Ge14": 1.53, "As145–H146": 4.42}, "stiff_vibrations_per_cm": [2093], "bonded_neighbours_Å": {"Ge14": "H146 1.53, Si30 2.38, Si26 2.39, Si13 2.42", "As145": "Si27 2.38, Si11 2.39, Si15 2.40", "H146": "Ge14 1.53"}, "loewdin_charges_e": {"Ge14": 0.06, "As145": -0.05, "H146": 0.01, "mean of all atoms": 0.04}, "gap_eV": {"r²SCAN+rVV10": 0.3, "HSE06-D3(BJ)": 0.62}, "dipole_e_Å": -0.21, "other_bonds_since_the_reactants": "Si27–As145 formed"}]}, "structures": {"about": "Positions in Å of the reacting groups and the atoms that hold them, with the vacuum along +z. The slab is periodic in its plane, so two bonded atoms may be printed a cell apart. The minima and saddles are r²SCAN+rVV10's.", "the path's start": "Si11 8.78 7.80 15.04; Si13 0.96 11.58 14.78; Ge14 3.23 11.49 15.67; Si15 8.75 11.50 14.95; Si26 3.68 9.70 14.04; Si27 7.85 9.58 13.77; Si30 3.75 13.27 14.08; As145 7.76 9.71 16.31; H146 6.26 9.73 16.02", "the saddle": "Si11 8.59 7.92 15.16; Si13 1.05 11.53 14.89; Ge14 3.56 11.34 15.43; Si15 8.64 11.51 15.10; Si26 3.71 9.55 13.84; Si27 7.75 9.59 13.78; Si30 3.86 13.27 14.02; As145 7.13 10.00 16.11; H146 5.25 10.74 16.02", "the path's end": "Si11 8.81 7.94 15.25; Si13 0.72 11.57 14.77; Ge14 3.10 11.51 15.24; Si15 8.77 11.44 15.13; Si26 3.74 9.60 13.96; Si27 7.79 9.63 13.81; Si30 3.80 13.42 14.00; As145 7.48 9.70 16.17; H146 3.48 11.48 16.72"}, "notes_on_the_results": {"doubts": ["As relaxed, the path's start differs from the surface as it was built and described: it has gained 1 Si–As bond.", "The search met a form of the surface 0.46 eV below the one that it began from, and energies count from the lower. A state that doesn't share that form may be too high by about as much.", "The path's start lies 0.50 eV above the surface before the step. No path up to it was converged, so a higher saddle may lie there.", "The program warned of the lowest product in HSE06-D3(BJ) (dispersion reference change)."]}, "run_times": ["relaxations with the learned potential PET-MAD and D3(BJ) (146 atoms): 44 s on 8 vCPUs (Intel Xeon).", "r²SCAN+rVV10 relaxation in our DFT code, with the learned potential PET-MAD choosing the steps, 7 runs (146 atoms): 78 to 254 s each on 16 vCPUs (AMD EPYC, Intel Xeon).", "r²SCAN+rVV10 single point in our DFT code, with a search for lower electronic states, 10 runs (146 atoms): 278 to 806 s each on 16 vCPUs (AMD EPYC, AMD EPYC 9755, Intel Xeon, Intel Xeon Platinum 8259CL, Intel Xeon Platinum 8488C).", "search for the step's paths with the learned potential PET-MAD and D3(BJ) (146 atoms): 781 s on 16 vCPUs (AMD EPYC).", "r²SCAN+rVV10 search for saddles and their ends in our DFT code, with the learned potential PET-MAD choosing the steps (146 atoms): 1,030 s on 16 vCPUs (AMD EPYC).", "rev-vdW-DF2 single point in our DFT code, with a search for lower electronic states, 2 runs (146 atoms): 142 to 181 s each on 16 vCPUs (AMD EPYC, AMD EPYC 9755).", "RPBE single point in our DFT code, with a search for lower electronic states, 2 runs (146 atoms): 91 to 177 s each on 16 vCPUs (AMD EPYC).", "HSE06-D3(BJ) single point in our DFT code, with a search for lower electronic states, 2 runs (146 atoms): 28 to 33 s each on one H100.", "rev-vdW-DF2 single points on 2 structures in our DFT code, with a search for lower electronic states (146 atoms): 512 s on 16 vCPUs (Intel Xeon).", "RPBE single points on 2 structures in our DFT code, with a search for lower electronic states (146 atoms): 204 s on 16 vCPUs (Intel Xeon).", "HSE06-D3(BJ) single points on 2 structures in our DFT code, with a search for lower electronic states (146 atoms): 56 s on one H100.", "r²SCAN+rVV10 force constants by finite differences in our DFT code, 3 runs (146 atoms): 706 to 784 s each on 16 vCPUs (AMD EPYC).", "search for the lowest product with the learned potential PET-MAD and D3(BJ) (146 atoms): 513 s on 16 vCPUs (AMD EPYC)."]}